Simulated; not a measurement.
{"formula": "Sb2S3", "space_group": "C2/m", "property": "refractive index and optical absorption", "method": {"name": "r²SCAN+rVV10 by independent particles, moved to HSE06's gap, without excitons, local fields, phonons or spin–orbit coupling", "program": "dft", "known_error": "In our tests on 54 crystals with direct gaps over 1.2 eV, it missed the refractive index measured below the gap by 3% on average, while Abbe numbers were about a quarter too high, and absorption near the edge was often only half the measured."}, "notes": ["Local fields would lower the index and the absorption most for light polarised perpendicular to its chains. If p, d or f levels of Sb form a band edge, spin–orbit coupling mixes them, which can shrink the spread between polarisations.", "The onsets share the error of HSE06's gap. In our tests on 150 semiconductors to which it gave 1 to 4 eV, HSE06 missed the measured gap by 0.3 eV on average, and was up to about 1 eV too narrow in ionic ones.", "Coordinates of k are in the reciprocal axes of the conventional cell.", "The remaining notes are on the crystal's structure and ground state.", "The gap in r²SCAN+rVV10 is typically 20 to 30% too narrow, by our tests."], "caution": "Some of these results are doubtful; see the notes after them.", "values": {"refractive_index_at_long_wavelengths": 3.2, "electronic_permittivity": 10.2, "refractive_index_at_589_nm": 3.79, "refractive_index_at_589_nm_by_polarisation": {"at 28° from c": 3.19, "at 36° from a": 3.96, "along b": 4.15}, "birefringence_at_long_wavelengths": 0.597, "birefringence_at_589_nm": 0.96, "abbe_number": null, "onset_of_direct_absorption_at_1_per_μm_eV": 1.82, "onset_above_band_gap_eV": 0.06, "onset_of_direct_absorption_at_10_per_μm_eV": 2.39, "direct_absorption_at_589_nm_per_μm": 4.2, "efficiency_of_an_ideal_solar_cell_0.5_μm_thick_by_direct_absorption_percent": 25.7}, "measured": ["Measured on Sb2S3 (Pnma): electronic permittivity 7.2 (in the basal plane, 320 K, infrared reflectance).", "Measured on Sb2S3 (Pnma): electronic permittivity 9.5 (along c, 320 K, infrared reflectance).", "Measured on Sb2S3 (orthorhombic, Pnma): electronic permittivity 7.2 (in the basal plane).", "Measured on Sb2S3 (amorphous): refractive index 2.943 (at 800 nm, ellipsometry).", "Measured on Sb2S3 (amorphous): refractive index 3.148 (at 633 nm, ellipsometry).", "Measured on Sb2S3 (stibnite, Pnma): size of the birefringence 0.22 (single crystal, at 656 nm, difference of two measured principal indices).", "Measured on Sb2S3 (stibnite, Pnma): size of the birefringence 0.37 (single crystal, at 431 nm, difference of two measured principal indices).", "Measured on Sb2S3 (stibnite, Pnma): size of the birefringence 0.75 (single crystal, at 589 nm, difference of two measured principal indices)."], "structure": {"cell": {"a": 14.374, "b": 3.793, "c": 9.482, "beta": 97.82}, "sites": [["Sb", "4i", 0.0068, 0, 0.2928], ["Sb", "4i", 0.2461, 0, 0.6832], ["S", "4i", 0.1509, 0, 0.1715], ["S", "4i", 0.3533, 0, 0.5034], ["S", "4i", 0.4301, 0, 0.1468]], "relaxed_in": "r²SCAN+rVV10", "starting_structure": "a guess, made by putting other elements into another crystal's structure, and relaxing or resizing it with learned potentials"}, "ground_state": {"method": "r²SCAN+rVV10", "program": "dft", "energy_above_hull_meV_per_atom": 41, "magnetic_order": "none"}, "notes_on_the_results": {"notes": ["Every transition is moved up by 0.39 eV, which makes the least direct gap 1.77 eV, as in HSE06. That is also its band gap, to within 0.02 eV.", "The transition across r²SCAN+rVV10's least direct gap, at a point near k = (0.79, 0, −0.11), is allowed: its Kane energy 2|p|²/m is 1.07 eV, as a mean over polarisations.", "Some polarisation reaches 1 per μm at 1.78 eV, and at 2.09 eV all of them do, a spread of 0.31 eV. The first polarisation lies at 36° from a and the last along b, 90° apart.", "Up to 9 eV, the mean ε₂, smoothed, has peaks of 18 at 3.6 eV and 18 at 4.3 eV.", "Light of 589 nm lies above the direct gap, so the index there is the real part of a complex one, which we haven't tested and which can change fast with the wavelength. The mean index rises by 0.2858 from 656 to 486 nm, for an Abbe number of 9.8, which doesn't count, since the crystal absorbs at or near those wavelengths.", "Sunlight (AM1.5G) offers 20.7 mA/cm² above the band gap of 1.76 eV, of which a film 500 nm thick on a mirror, with no reflection at its front, absorbs 19.1. With only the radiative loss of a perfect absorber with that gap, a film's efficiency would be 25.7%.", "Spin–orbit coupling, which is left out, narrows the least direct gap by 0.05 eV, and may move the onsets by as much.", "The remaining notes are on the crystal's structure and ground state.", "Started from a learned potential's guess instead, DFT relaxes the crystal into another form, with space group C2/m and 24.91 Å³ per atom, which is 13 meV per atom lower.", "The crystal lies 41 meV per atom above another structure of this formula, one from the Materials Project in space group Pnma."]}, "run_times": {"this_property": ["HSE06 single point with band energies (10 atoms, 60 k-points, bands at 6 k-points): 26 s on 16 vCPUs (AMD EPYC).", "r²SCAN+rVV10 single point with independent-particle optics, 2 runs (10 atoms, 81 k-points): 17 s (1 k-point for the optics, 16 empty bands) and 5.6 min (47 empty bands) on 4 vCPUs (AMD EPYC).", "Together these used 31 vCPU-minutes."]}}